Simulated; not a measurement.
{"material": "amorphous Al₆₈Si₃₂ oxynitride with 31% N", "nominal_atomic_percent": {"Al": 27.9, "N": 18.28, "O": 40.69, "Si": 13.13}, "how_its_cells_were_made": "The learned potential PET-MAD-S 1.6 cooled 6 melts of about 100 atoms (starting temperature 3300 to 4100 K) at 73 to 91 K/ps, with its pressure corrected to DFT's, to 45% of their starting temperature, and then to 300 K in a few ps. VASP, in r²SCAN+rVV10 without spin, then relaxed each glass's atoms and volume at 0 K. Springs kept the hot anions from pairing. So fast a quench leaves more disorder than a real glass has, and the composition may really crystallise or unmix.", "cell": "Number 1 of 6. One cell's values scatter about the glass's.", "atoms_in_the_cell": {"Al": 28, "N": 18, "O": 41, "Si": 13}, "structure": {"method": "A learned potential's quench, last relaxed in r²SCAN+rVV10 by our DFT code.", "cubic_cell_side_angstrom": 10.428, "positions_angstrom": {"Al": [[2.75, 3.56, 7.36], [9.08, 3.85, 0.53], [0.31, 0.72, 0.08], [9.77, 5.75, 2.73], [5.14, 0.53, 0.49], [4.92, 4.61, 5.61], [1.89, 0.66, 7.81], [4.14, 7.13, 3.87], [5.93, 0.49, 8.46], [6.85, 2.83, 9.42], [10.12, 6.99, 7.05], [8.03, 5.17, 7.97], [6.88, 5.67, 3.66], [5.47, 7.36, 6.11], [5.4, 8.02, 9.42], [9.38, 4.43, 5.34], [3.95, 3.02, 10.16], [0.14, 9.73, 6.14], [6.13, 9.96, 5.18], [7.97, 9.37, 10.23], [0.95, 0.14, 3.22], [7.48, 10.04, 2.29], [4.57, 0.5, 3.0], [8.93, 0.5, 8.06], [6.02, 3.3, 1.83], [1.26, 3.55, 0.79], [7.17, 2.4, 6.42], [2.46, 9.59, 0.46]], "N": [[3.13, 1.85, 7.24], [2.09, 5.31, 0.55], [10.28, 4.09, 2.0], [7.45, 0.99, 5.29], [7.51, 1.74, 8.11], [2.01, 9.26, 3.95], [9.23, 4.5, 9.22], [3.9, 0.77, 4.69], [0.34, 7.95, 5.73], [5.48, 6.08, 4.73], [8.61, 8.68, 1.51], [5.28, 1.88, 9.65], [4.45, 8.59, 5.14], [8.4, 6.95, 7.66], [2.48, 6.59, 4.5], [0.68, 4.36, 4.5], [0.78, 9.89, 1.47], [0.24, 7.36, 2.92]], "O": [[10.11, 0.19, 4.6], [4.91, 5.68, 7.06], [1.12, 1.87, 3.06], [2.58, 7.99, 10.21], [0.15, 7.46, 0.26], [6.48, 4.04, 3.27], [5.94, 7.86, 7.75], [10.17, 5.2, 6.82], [2.56, 2.47, 0.51], [2.97, 4.4, 3.01], [8.58, 0.86, 2.73], [8.58, 5.86, 1.31], [3.84, 4.13, 8.71], [1.78, 0.21, 9.55], [3.8, 10.21, 1.5], [2.16, 9.85, 6.53], [6.7, 7.04, 2.56], [4.02, 6.68, 2.16], [9.33, 2.73, 4.37], [9.34, 10.4, 9.73], [10.35, 2.43, 0.17], [5.28, 1.72, 1.98], [5.35, 0.36, 6.78], [6.95, 7.75, 10.35], [9.0, 9.43, 7.03], [6.08, 9.95, 3.35], [4.88, 9.72, 9.53], [7.29, 9.62, 8.56], [7.93, 4.05, 6.42], [4.64, 4.22, 0.98], [4.7, 6.45, 9.63], [0.17, 0.78, 7.35], [5.39, 2.89, 6.05], [7.01, 8.51, 5.76], [1.28, 3.63, 8.24], [6.82, 10.39, 0.71], [7.4, 3.23, 0.64], [8.63, 5.53, 4.13], [3.14, 4.26, 5.7], [0.95, 6.28, 8.63], [6.47, 4.54, 8.77]], "Si": [[4.32, 1.53, 6.15], [0.24, 3.17, 3.39], [10.33, 8.38, 1.6], [4.99, 5.29, 8.62], [0.19, 4.77, 8.37], [8.76, 1.15, 4.3], [2.24, 4.95, 4.41], [7.66, 7.2, 1.31], [3.44, 5.28, 1.65], [1.54, 6.75, 10.19], [1.22, 7.73, 4.3], [7.62, 8.41, 7.32], [3.12, 9.65, 5.17]]}}, "density": {"method": "The volume that VASP's r²SCAN+rVV10 gave after the learned potential's quench.", "known_error": "It was 4% from the measured density (root mean square) in 45 oxide glasses and dense films.", "g_per_cm3": 2.97}, "thermal_conductivity": {"method": "Calculated by the harmonic theory of Allen and Feldman, in r²SCAN+rVV10 without spin, by our plane-wave PAW DFT code. That relaxed the cell's atoms again at its volume, to 0.003 eV/Å, and found its force constants by perturbation theory, at 500 eV and Γ. They were interpolated to 4×4×4 wavevectors, with the long-ranged forces of the Born charges. A mode's diffusivity sums its couplings to the others by the heat flux, and we gave that sum's delta function a Gaussian's standard deviation of 1.6 meV, which is four spacings of the lower half of the modes. The modes have Bose–Einstein statistics, and the structure is frozen at every temperature. Anharmonicity, the long free paths of sound waves, any electrons' heat and a film's interfaces are left out.", "known_error": "It usually reads low, and it failed its check on films. For about 55 bulk oxide glasses at room temperature, it gave a median 0.8 of the measured value, and 0.65 to 1.1 for eight in ten. About a quarter of those were measured as diffusivities, which we multiplied by our own heat capacities. For 19 oxide and nitride films the median was 0.8 too, but that range was 0.5 to 1.6, and it predicted the changes between one laboratory's films no better than assuming none. In–Zn and In–Ga–Zn oxides read 0.45 to 0.75, and no oxide of Hf or Zr could be checked. Other temperatures are nearly unchecked, and the cold values can be much lower still, as Si₃N₄'s was at 100 K.", "cautions": ["Some of these results are doubtful; see the notes after them."], "at_300_k_w_per_m_k": 1.32, "along_x_y_and_z_at_300_k_w_per_m_k": [1.28, 1.32, 1.36], "by_temperature_w_per_m_k": {"100 K": 0.513, "150 K": 0.808, "200 K": 1.03, "250 K": 1.2, "300 K": 1.32, "400 K": 1.48, "500 K": 1.58, "600 K": 1.64}, "notes_on_the_results": {"cautions": ["In this cell, halving or doubling the Gaussian changes the value at 100 K by 11%."]}}, "dielectric_response": {"method": "Perturbation theory in r²SCAN+rVV10 by our DFT code, on a shifted 2×2×2 mesh, with the ions' part from the harmonic modes at Γ. One soft mode can dominate that part in a cell.", "known_error": "These weren't themselves checked against measurements. In 356 oxide cells both constants were a median 2% above those of a method in VASP, whose static constant erred by about 25% against measured oxides. That one was 1.6 to 1.8 times too high for five of nine films with much La or Zr, and only 0.4 to 0.6 of the four highest measured constants, those of Nb₂O₅, SrTa₂O₆, LaLuO₃ and a bismuth borate.", "electronic_dielectric_constant": 3.08, "static_dielectric_constant": 7.66, "mean_born_charges_e": {"Al": 2.76, "N": -2.2, "O": -1.9, "Si": 3.11}}, "run_times": ["r²SCAN+rVV10 relaxation, perturbation theory with a field and Allen–Feldman sums in our DFT code (100 atoms): 359 s on 16 vCPUs (AMD EPYC)."]}